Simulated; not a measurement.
{"formula": "Tl2Te3", "space_group": "Cc", "property": "cell", "units": {"volume": "Å³ per atom", "a": "Å", "b": "Å", "c": "Å", "β": "degrees"}, "notes": ["A calculated cell leaves out zero-point and thermal expansion, unless its method names them.", "The starting structure is a calculated one from the Materials Project, with 10 atoms in the primitive cell.", "A method without structure_from relaxed the crystal itself. Its time sums all of its runs on this crystal, with any search of magnetic orders. A method with structure_from starts from that ground state, whose runs its time leaves out, and so does one with relaxed_again_from, which then relaxes the crystal by its own method. Runs on elements and free atoms, which many crystals share, are mostly left out too. Machines differ, so like runs' times can differ severalfold. K-points are counted before symmetry."], "calculated": {"the local density approximation": [{"method": "LDA", "program": "our DFT code", "values": {"volume": 31.92, "a": 11.58, "b": 6.55, "c": 10.035, "β": 122.99}, "vCPU_hours": 0.37, "longest_run": "Our DFT code, LDA relaxation (10 atoms, 63 k-points, 12 steps): 48 s on 4 vCPUs (AMD EPYC)"}], "GGAs": [{"method": "AM05", "program": "VASP 6.6.1", "values": {"volume": 34.48, "a": 11.867, "b": 6.695, "c": 10.187, "β": 121.57}}, {"method": "BLYP", "program": "our DFT code", "caution": "Some of these results are doubtful; see the notes after them.", "values": {"volume": 45.41, "a": 13.08, "b": 7.379, "c": 11.264, "β": 123.35}, "vCPU_hours": 0.5, "longest_run": "Our DFT code, BLYP relaxation (10 atoms, 63 k-points, 19 steps): 2.0 min on 4 vCPUs (AMD EPYC)", "notes_on_the_results": {"notes": ["Its relaxation moved far from the starting structure, so its bonding may differ from the real crystal's."]}}, {"method": "PBE", "program": "VASP 6.6.1", "values": {"volume": 37.2, "a": 12.135, "b": 6.881, "c": 10.377, "β": 120.82}}, {"method": "PBE", "program": "our DFT code", "values": {"volume": 37.29, "a": 12.141, "b": 6.887, "c": 10.405, "β": 120.99}, "vCPU_hours": 0.35, "longest_run": "Our DFT code, PBE relaxation (10 atoms, 63 k-points, 12 steps): 62 s on 4 vCPUs (AMD EPYC)"}, {"method": "PBEsol", "program": "our DFT code", "values": {"volume": 33.38, "a": 11.781, "b": 6.624, "c": 10.128, "β": 122.37}, "vCPU_hours": 0.29, "longest_run": "Our DFT code, PBEsol relaxation (10 atoms, 63 k-points, 12 steps): 51 s on 4 vCPUs (AMD EPYC)"}, {"method": "PBEsol", "program": "VASP 6.6.1", "values": {"volume": 33.37, "a": 11.761, "b": 6.635, "c": 10.121, "β": 122.32}}, {"method": "revPBE", "program": "our DFT code", "values": {"volume": 40.35, "a": 12.41, "b": 7.059, "c": 10.624, "β": 119.87}, "vCPU_hours": 0.28, "longest_run": "Our DFT code, revPBE relaxation (10 atoms, 63 k-points, 16 steps): 88 s on 4 vCPUs (AMD EPYC)"}, {"method": "RPBE", "program": "our DFT code", "caution": "Some of these results are doubtful; see the notes after them.", "values": {"volume": 41.92, "a": 12.621, "b": 7.136, "c": 10.813, "β": 120.57}, "vCPU_hours": 0.38, "longest_run": "Our DFT code, RPBE relaxation (10 atoms, 63 k-points, 14 steps): 70 s on 4 vCPUs (AMD EPYC)", "notes_on_the_results": {"notes": ["Its relaxation moved far from the starting structure, so its bonding may differ from the real crystal's."]}}], "GGAs with dispersion forces": [{"method": "BEEF-vdW", "program": "VASP 6.6.1", "values": {"volume": 38.96, "a": 12.355, "b": 6.972, "c": 10.627, "β": 121.67}}, {"method": "optB86b-vdW", "program": "VASP 6.6.1", "values": {"volume": 34.71, "a": 11.952, "b": 6.71, "c": 10.284, "β": 122.68}}, {"method": "optB88-vdW", "program": "VASP 6.6.1", "values": {"volume": 36.05, "a": 12.066, "b": 6.815, "c": 10.396, "β": 122.5}}, {"method": "PBE+D3", "program": "our DFT code", "caution": "Some of these results are doubtful; see the notes after them.", "values": {"volume": 35.82}, "vCPU_hours": 0.58, "longest_run": "Our DFT code, PBE+D3 relaxation (10 atoms, 63 k-points, 21 steps): 84 s on 4 vCPUs (AMD EPYC)", "notes_on_the_results": {"notes": ["Its relaxed structure has space group Immm.", "D3's coefficients change steeply with this crystal's size, which may have given it a false cell, energy, modulus or magnetic order."]}}, {"method": "rev-vdW-DF2", "program": "VASP 6.6.1", "values": {"volume": 35.01, "a": 11.98, "b": 6.731, "c": 10.297, "β": 122.51}}, {"method": "revPBE+D3", "program": "our DFT code", "caution": "Some of these results are doubtful; see the notes after them.", "values": {"volume": 35.96}, "vCPU_hours": 0.52, "longest_run": "Our DFT code, revPBE+D3 relaxation (10 atoms, 63 k-points, 19 steps): 72 s on 4 vCPUs (AMD EPYC)", "notes_on_the_results": {"notes": ["Its relaxed structure has space group Immm.", "D3's coefficients change steeply with this crystal's size, which may have given it a false cell, energy, modulus or magnetic order."]}}, {"method": "rVV10", "program": "VASP 6.6.1", "values": {"volume": 36.7, "a": 12.123, "b": 6.873, "c": 10.452, "β": 122.55}}, {"method": "vdW-DF-cx", "program": "VASP 6.6.1", "values": {"volume": 33.65, "a": 11.857, "b": 6.627, "c": 10.213, "β": 123.02}}, {"method": "vdW-DF2", "program": "VASP 6.6.1", "values": {"volume": 42.06, "a": 12.535, "b": 7.226, "c": 10.933, "β": 121.85}}, {"method": "vdW-DF3-opt2", "program": "VASP 6.6.1", "values": {"volume": 34.63, "a": 11.943, "b": 6.704, "c": 10.273, "β": 122.65}}], "meta-GGAs": [{"method": "LAK", "program": "VASP 6.6.1", "values": {"volume": 41.8, "a": 12.531, "b": 7.277, "c": 10.9, "β": 122.75}}, {"method": "MS2", "program": "VASP 6.6.1", "values": {"volume": 34.08, "a": 11.839, "b": 6.681, "c": 10.157, "β": 121.97}}, {"method": "OFR2", "program": "VASP 6.6.1", "values": {"volume": 34.37, "a": 11.874, "b": 6.704, "c": 10.191, "β": 122.08}}, {"method": "revTPSS", "program": "VASP 6.6.1", "values": {"volume": 34.3, "a": 12.008, "b": 6.625, "c": 10.314, "β": 123.26}}, {"method": "r²SCAN", "program": "our DFT code", "values": {"volume": 36.59, "a": 12.121, "b": 6.849, "c": 10.433, "β": 122.34}, "vCPU_hours": 0.46, "longest_run": "Our DFT code, r²SCAN relaxation (10 atoms, 63 k-points, 11 steps): 46 s on 16 vCPUs (Intel Xeon)"}, {"method": "r²SCAN", "program": "VASP 6.6.1", "values": {"volume": 36.51, "a": 12.109, "b": 6.842, "c": 10.402, "β": 122.09}}, {"method": "r²SCAN", "program": "ABINIT 10.8.3", "values": {"volume": 36.46, "a": 12.103, "b": 6.841, "c": 10.364, "β": 121.79}}, {"method": "r²SCAN+D3", "program": "our DFT code", "caution": "Some of these results are doubtful; see the notes after them.", "values": {"volume": 36.69, "a": 12.196, "b": 6.798, "c": 10.387, "β": 121.56}, "vCPU_hours": 0.86, "longest_run": "Our DFT code, r²SCAN+D3 single point with band energies (10 atoms, 60 k-points, bands at 115 k-points): 41 s on 16 vCPUs (Intel Xeon)", "notes_on_the_results": {"notes": ["D3's coefficients change steeply with this crystal's size, which may have given it a false cell, energy, modulus or magnetic order."]}}, {"method": "r²SCAN+D4", "program": "our DFT code", "values": {"volume": 36.17, "a": 12.134, "b": 6.793, "c": 10.377, "β": 122.25}, "vCPU_hours": 0.44, "longest_run": "Our DFT code, r²SCAN+D4 relaxation (10 atoms, 63 k-points, 12 steps): 35 s on 16 vCPUs (Intel Xeon)"}, {"method": "r²SCAN+rVV10", "program": "our DFT code", "values": {"volume": 34.9, "a": 12.005, "b": 6.732, "c": 10.298, "β": 123}, "vCPU_hours": 0.46, "longest_run": "Our DFT code, r²SCAN+rVV10 single point with band energies (10 atoms, 60 k-points, bands at 115 k-points): 71 s on 4 vCPUs (Intel Xeon 6975P-C)"}, {"method": "r²SCAN-L", "program": "VASP 6.6.1", "values": {"volume": 37.05, "a": 12.168, "b": 6.864, "c": 10.495, "β": 122.31}}, {"method": "SCAN", "program": "VASP 6.6.1", "values": {"volume": 35.46, "a": 11.987, "b": 6.756, "c": 10.28, "β": 121.58}}], "hybrid functionals": [{"method": "B3LYP", "program": "our DFT code", "caution": "Some of these results are doubtful; see the notes after them.", "values": {"volume": 45.0, "a": 12.807, "b": 7.493, "c": 11.274, "β": 123.72}, "vCPU_hours": 2.4, "longest_run": "Our DFT code, B3LYP relaxation (10 atoms, 30 k-points, 14 steps): 3.0 min on 16 vCPUs (AMD EPYC)", "notes_on_the_results": {"notes": ["Its relaxation moved far from the starting structure, so its bonding may differ from the real crystal's."]}}, {"method": "HSE06", "program": "our DFT code", "values": {"volume": 37.0, "a": 12.097, "b": 6.828, "c": 10.513, "β": 121.55}, "vCPU_hours": 1.8, "longest_run": "Our DFT code, HSE06 single point with band energies (10 atoms, 48 k-points, bands at 6 k-points): 2.6 min on 16 vCPUs (Intel Xeon)"}, {"method": "HSE06", "program": "VASP 6.6.1", "values": {"volume": 36.52, "a": 12.147, "b": 6.768, "c": 10.429, "β": 121.57}}, {"method": "HSE06+D3", "program": "our DFT code", "values": {"volume": 32.65, "a": 11.813, "b": 6.543, "c": 10.121, "β": 123.39}, "vCPU_hours": 1.3, "longest_run": "Our DFT code, HSE06+D3 relaxation (10 atoms, 30 k-points, 8 steps): 2.3 min on 16 vCPUs (Intel Xeon)"}, {"method": "HSEsol", "program": "our DFT code", "values": {"volume": 34.2, "a": 11.866, "b": 6.671, "c": 10.225, "β": 122.31}, "vCPU_hours": 5.5, "longest_run": "Our DFT code, HSEsol relaxation (10 atoms, 30 k-points, 8 steps): 13 min on 16 vCPUs (AMD EPYC)"}, {"method": "PBE0", "program": "our DFT code", "values": {"volume": 37.22, "a": 12.109, "b": 6.847, "c": 10.589, "β": 122.01}, "vCPU_hours": 2.5, "longest_run": "Our DFT code, PBE0 relaxation (10 atoms, 30 k-points, 7 steps): 4.0 min on 16 vCPUs (Intel Xeon)"}, {"method": "r²SCAN0", "program": "our DFT code", "values": {"volume": 37.18, "a": 12.139, "b": 6.893, "c": 10.62, "β": 123.2}, "vCPU_hours": 1.7, "longest_run": "Our DFT code, r²SCAN0 relaxation (10 atoms, 30 k-points, 9 steps): 1.9 min on 16 vCPUs (AMD EPYC)"}, {"method": "r²SCANh", "program": "our DFT code", "values": {"volume": 36.75, "a": 12.124, "b": 6.85, "c": 10.515, "β": 122.69}, "vCPU_hours": 1.2, "longest_run": "Our DFT code, r²SCANh relaxation (10 atoms, 30 k-points, 10 steps): 90 s on 16 vCPUs (AMD EPYC)"}]}}